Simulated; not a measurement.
{"title": "On Ni(111) with an adatom, one Ni atom takes 2 HCOO", "sort": "ligands on a metal's adatom", "process": "A model of a step in thermal atomic layer etching. Materials and reagents are varied systematically, so this pair needn't be a known or workable etch.", "surface": "Ni(111) with an adatom. The reacting atom is the added Ni. It starts with 3 Ni as neighbours.", "notation": "Each energy is that of its equation's right side less the left, so it's negative where energy is released. What isn't in square brackets is a gas.", "series": [{"series": "On metals with an adatom, a metal atom takes 2 HCOO", "what_changes": "the surface", "here": "Ni(111) with an adatom"}, {"series": "On a face-centred cubic metal's (111) face with an adatom, a metal atom takes 2 HCOO", "what_changes": "the metal", "here": "Ni"}, {"series": "On Ni(111) with an adatom, one Ni atom takes 2 of an anionic ligand", "what_changes": "the ligand", "here": "HCOO"}, {"series": "On Ni(111) with an adatom, one Ni atom takes one HCOO after another", "what_changes": "their number", "here": 2}], "method": {"slab": "The slab was cut from the crystal at r²SCAN+rVV10's lattice, with 3 atomic layers, of which the lowest is held at the bulk's places. One further atom sits where the crystal would go on. For this record DFT relaxed all but the 25 held atoms of the slab's 76 (Ni₇₆), in a periodic cell of 12.25 by 12.25 Å at 60° (1.30 nm²) that is 25 Å high.", "dft": "Plane-wave PAW DFT in our DFT code, with a cutoff of 570 eV (around which the plane waves fade out), a 3×3 mesh of k-points centred on Γ, Gaussian smearing of 0.1 eV and a dipole correction. Each gas is one molecule in a box, at the same cutoff. Structures were converged on r²SCAN+rVV10's own forces, to 0.03 eV/Å unless a doubt says otherwise, by our optimiser, in which a learned potential only chooses the next point. Each energy is then a single point with a search for lower electronic states, magnetic ones included. That search keeps the metal's magnetic order.", "search": "Each changed surface was searched with the potential PET-MAD-S 1.6, learned from r²SCAN without spin, with D3(BJ) added, in 144 relaxations from random starts, short hot dynamics and ligands placed anew. The lowest forms were then annealed and ranked again by a second learned potential, for further starts. Only forms in which every ligand is whole and bonded to the reacting atom, and no other metal atom has moved by over 1.6 Å, were counted. Each ligand also had to be no more than 0.3 Å further from the adatom than from the terrace. Molecules' shapes and spins were searched with the learned potential OrbMol-v2. DFT relaxed the lowest one or few of each, and its own lowest is given. A lower form may exist.", "crystal": "The bulk crystal is Ni in the space group Fm-3m, relaxed in r²SCAN+rVV10, with a 23×23×23 mesh of k-points."}, "known_errors": ["This sort of step hasn't been checked against measurements on surfaces.", "A search with twice the effort and another seed led DFT to a form of one of the changed surfaces over 0.1 eV lower in 11 of 46 repeated cases (by up to 1.33 eV). Those repeats were made without any deeper search. On halides, slabs with 1.5 to 2.1 times the atoms changed 12 cases' energies by 0.076 eV on average (2.1% of their mean size), and by at most 0.22. VASP, on the same structures and where it found the same total moments, changed 26 cases' energies by 0.035 eV on average (1.3% of their mean size), and by at most 0.18. A finer k-mesh changed 24 cases' energies by 0.007 eV on average (0.2% of their mean size), and by at most 0.08.", "Molecules and crystals passed our check of the changes between like cases, against measured or tabulated enthalpies, which include the vibrations that these energies lack. r²SCAN+rVV10's mean errors, with their shares of the enthalpies' mean size, were 0.17 eV (5%) for 19 sublimations of halides, 0.10 eV (9%) for 13 gaseous dimers and adducts, 0.31 eV (33%) for 9 gas reactions that each exchange two to four F for Cl (half of it from InF₃ alone) and 0.33 eV (35%) for 4 reactions that form gaseous acetylacetonates. In the first two groups its values mostly lie above the enthalpies. On r²SCAN+rVV10's structures the four shares were 4, 8, 50 and 52% in HSE06-D3(BJ); 11, 10, 39 and 46% in rev-vdW-DF2; 43, 42, 41 and 53% in RPBE; 4, 5, 35 and 24% in ωB97M-V.", "Energies are electronic ones, extrapolated to no smearing, with no zero-point, thermal or entropy terms and no spin–orbit coupling. They hold for this slab and coverage, and the slab's size wasn't varied for this case.", "These are differences between minima. No barrier was calculated, nor any decomposition of the ligands, and each gas is the one written molecule, though some would condense or form larger ones."], "values": [{"quantity": "energy to take up the last ligand from its acid", "definition": "[the surface with 1 HCOO on its Ni atom] + HCOOH → [the surface with 2 HCOO on its Ni atom] + 0.5 H₂", "eV": {"r²SCAN+rVV10": -1.35, "rev-vdW-DF2": -0.73, "RPBE": 0.01}}, {"quantity": "energy for the atom to leave with its ligands", "definition": "[the surface with 2 HCOO on its Ni atom] → [the surface without its Ni atom] + Ni(HCOO)₂", "eV": {"r²SCAN+rVV10": 3.19, "rev-vdW-DF2": 2.96, "RPBE": 1.4}, "agreement": "The 2 methods with dispersion agree on the sign, and span 0.23 eV, or 7% of r²SCAN+rVV10's value. RPBE, without dispersion, has the same sign as r²SCAN+rVV10."}, {"quantity": "energy of the whole removal from this site", "definition": "[the starting surface] + 2 HCOOH → [the surface without its Ni atom] + Ni(HCOO)₂ + H₂", "eV": {"r²SCAN+rVV10": 0.12, "rev-vdW-DF2": 0.96, "RPBE": 0.74}, "agreement": "The 2 methods with dispersion agree on the sign, and span 0.84 eV, at least twice the size of r²SCAN+rVV10's value. RPBE, without dispersion, has the same sign as r²SCAN+rVV10."}, {"quantity": "energy of the whole removal from the bulk crystal", "definition": "[one Ni atom's share of the bulk crystal] + 2 HCOOH → Ni(HCOO)₂ + H₂", "eV": {"r²SCAN+rVV10": 1.43, "rev-vdW-DF2": 2.1, "RPBE": 1.74}, "agreement": "The 2 methods with dispersion agree on the sign, and span 0.67 eV, or 47% of r²SCAN+rVV10's value. RPBE, without dispersion, has the same sign as r²SCAN+rVV10."}], "notes": ["In the search for the surface with 2 HCOO on its Ni atom, the learned potential met a form 0.16 eV below its own lowest, in which a ligand was no longer bonded to the reacting atom, and which DFT didn't calculate. That form was passed over, so the state may be metastable.", "For Ni(HCOO)₂, a form whose total moment is 2 μB smaller lies only 0.02 eV higher in r²SCAN+rVV10. The other methods didn't calculate it."], "states": {"about": "All of these are r²SCAN+rVV10's, unless a key names another method. An atom's number is its place in the cell, and a bonded neighbour is any atom within about 1.3 times the sum of the covalent radii. Atoms' moments are Hirshfeld's. Where a molecule has no bound empty level, its LUMO is a state of its box. A d band's centre is taken from 10 eV below the Fermi level to 5 eV above. The dipole is the whole cell's, and is positive where its positive end is on top. Numbers differ from state to state. Positions are those of the reacting atom, its ligands and their bonded neighbours, or of the atoms around a vacancy, with the vacuum along +z.", "each": [{"state": "the starting surface", "formula": "Ni₇₆", "bonded_neighbours_Å": {"Ni76": "Ni68 2.29, Ni63 2.29, Ni64 2.29"}, "bonds_that_tie_it_to_the_surface_Å": {"Ni76": [2.29, 2.29, 2.29]}, "bader_charges_e": {"Ni76": 0.11}, "moments_muB": {"cell": 57.76, "Ni76": 0.97}, "work_function_eV": 4.6, "d_band_centres_from_the_fermi_level_eV": {"Ni76": -1.44}, "cell's_moment_by_method_muB": {"r²SCAN+rVV10": 57.8, "rev-vdW-DF2": 52.6, "RPBE": 52.8}, "dipole_e_Å": 0.22, "positions_Å": "Ni63 7.34 4.24 9.96; Ni64 9.81 4.24 9.96; Ni68 8.58 6.38 9.96; Ni76 8.57 4.95 11.76"}, {"state": "the surface with 1 HCOO on its Ni atom", "formula": "Ni₇₆CHO₂", "other_starts_relaxed_by_dft_lie_higher_by_eV": [0.0, 0.01, 0.28, 0.54], "bonded_neighbours_Å": {"Ni76": "O79 1.86, Ni63 2.28, Ni67 2.28, Ni62 2.39"}, "bonds_that_tie_it_to_the_surface_Å": {"Ni76": [2.28, 2.28, 2.39]}, "ligands'_bonds_to_metal_atoms_Å": ["HCOO: O77–Ni68 1.95, O79–Ni76 1.86"], "rise_from_its_starting_place_Å": 0.0, "bader_charges_e": {"Ni76": 0.41, "O77": -1.24, "O79": -1.22, "sum over the ligands": -0.67}, "moments_muB": {"cell": 57.71, "Ni76": 0.95, "O77": 0.03, "O79": 0.03}, "work_function_eV": 4.68, "d_band_centres_from_the_fermi_level_eV": {"Ni76": -1.55}, "dipole_e_Å": 0.17}, {"state": "the surface with 2 HCOO on its Ni atom", "formula": "Ni₇₆C₂H₂O₄", "other_starts_relaxed_by_dft_lie_higher_by_eV": [0.04, 0.08, 0.12, 0.2], "bonded_neighbours_Å": {"Ni76": "O79 1.89, O83 1.99, Ni64 2.27, Ni63 2.29, Ni68 2.54"}, "bonds_that_tie_it_to_the_surface_Å": {"Ni76": [2.27, 2.29, 2.54]}, "ligands'_bonds_to_metal_atoms_Å": ["HCOO: O77–Ni59 1.97, O79–Ni76 1.89", "HCOO: O81–Ni73 1.99, O83–Ni68 2.03, O83–Ni76 1.99"], "rise_from_its_starting_place_Å": 0.01, "bader_charges_e": {"Ni76": 0.62, "O77": -1.24, "O79": -1.22, "O81": -1.21, "O83": -1.24, "sum over the ligands": -1.35}, "moments_muB": {"cell": 58.73, "Ni76": 1.14, "O77": 0.04, "O79": 0.03, "O81": 0.03, "O83": 0.06}, "work_function_eV": 4.4, "d_band_centres_from_the_fermi_level_eV": {"Ni76": -2.07}, "cell's_moment_by_method_muB": {"r²SCAN+rVV10": 58.7, "rev-vdW-DF2": 52.6, "RPBE": 52.8}, "dipole_e_Å": 0.37, "positions_Å": "Ni59 8.58 2.15 10.18; Ni63 7.28 4.23 9.91; Ni64 9.87 4.23 9.90; Ni68 8.56 6.36 10.07; Ni73 9.80 8.49 10.09; Ni76 8.60 4.47 11.77; O77 8.60 1.48 12.03; C78 8.63 2.10 13.12; O79 8.64 3.35 13.29; H80 8.65 1.49 14.04; O81 9.81 8.33 12.07; C82 9.29 7.37 12.67; O83 8.62 6.44 12.10; H84 9.40 7.30 13.75"}, {"state": "HCOOH", "formula": "CH₂O₂", "bonded_neighbours_Å": {"H1": "O2 0.97"}, "bader_charges_e": {"H1": 0.59, "O4": -1.21}}, {"state": "H₂", "formula": "H₂", "bonded_neighbours_Å": {"H1": "H2 0.74"}, "bader_charges_e": {"H1": 0.0, "H2": 0.0}}, {"state": "the surface without its Ni atom", "formula": "Ni₇₅", "moments_muB": {"cell": 57.36}, "work_function_eV": 4.89, "dipole_e_Å": 0.0}, {"state": "Ni(HCOO)₂", "formula": "NiC₂H₂O₄", "other_starts_relaxed_by_dft_lie_higher_by_eV": [0.02, 0.13], "bonded_neighbours_Å": {"Ni1": "O4 1.97, O6 1.97, O8 2.01, O2 2.01, C7 2.30, C3 2.30"}, "bader_charges_e": {"Ni1": 1.25, "O2": -1.19, "O4": -1.2, "O6": -1.2, "O8": -1.19}, "moments_muB": {"molecule": 2.0, "Ni1": 1.67}, "homo_lumo_gap_eV": {"r²SCAN+rVV10": 2.6}, "positions_Å": "Ni1 7.99 9.45 7.27; O2 7.41 10.30 9.00; C3 8.42 11.04 8.87; O4 9.16 10.92 7.85; H5 8.65 11.79 9.63; O6 6.83 8.15 6.36; C7 7.56 7.23 6.84; O8 8.56 7.54 7.54; H9 7.32 6.18 6.65"}]}, "run_times": ["r²SCAN+rVV10 relaxation in our DFT code, with the learned potential PET-MAD choosing the steps, 12 runs (75 to 84 atoms): 393 to 4,267 s each on 32 vCPUs (AMD EPYC, Intel Xeon).", "r²SCAN+rVV10 single point in our DFT code, with a search for lower electronic states, 12 runs (75 to 84 atoms): 410 to 2,051 s each on 32 vCPUs (AMD EPYC, Intel Xeon).", "rev-vdW-DF2 single point in our DFT code, with a search for lower electronic states, 4 runs (75 to 84 atoms): 137 to 276 s each on 32 vCPUs (AMD EPYC).", "RPBE single point in our DFT code, with a search for lower electronic states, 4 runs (75 to 84 atoms): 139 to 302 s each on 32 vCPUs (AMD EPYC, Intel Xeon).", "search for low forms with the learned potential PET-MAD and D3(BJ), 3 runs (75 to 84 atoms): 959 to 1,270 s each on 16 vCPUs (AMD EPYC, Intel Xeon).", "anneals by molecular dynamics, and relaxations with a learned potential, and not DFT, 3 runs (75 to 84 atoms): 41 to 129 s each on one shared H100.", "search for a molecule's low forms with the learned potential OrbMol-v2, 3 runs (2 to 9 atoms): 11 to 58 s each on 8 vCPUs (AMD EPYC).", "r²SCAN+rVV10 relaxation of a molecule in our DFT code, with the learned potential OrbMol-v2 choosing the steps, 5 runs (2 to 9 atoms): 10 to 173 s each on 16 vCPUs (AMD EPYC).", "r²SCAN+rVV10 single point of a molecule in our DFT code, with a search for lower electronic states, 3 runs (2 to 9 atoms): 37 to 228 s each on 8 vCPUs (AMD EPYC).", "rev-vdW-DF2 single point of a molecule in our DFT code, with a search for lower electronic states, 2 runs (2 to 5 atoms): 16 to 21 s each on 8 vCPUs (AMD EPYC).", "RPBE single point of a molecule in our DFT code, with a search for lower electronic states, 2 runs (2 to 5 atoms): 8 to 13 s each on 8 vCPUs (AMD EPYC).", "r²SCAN+rVV10 single point of a molecule in our DFT code, with a search for lower electronic states, 2 runs (9 atoms): 51 to 85 s each on 16 vCPUs (AMD EPYC).", "rev-vdW-DF2 single point of a molecule in our DFT code, with a search for lower electronic states (9 atoms): 27 s on 16 vCPUs (AMD EPYC).", "RPBE single point of a molecule in our DFT code, with a search for lower electronic states (9 atoms): 17 s on 16 vCPUs (AMD EPYC).", "r²SCAN+rVV10 single point of the bulk crystal in our DFT code, with a search for lower electronic states (1 atoms): 4 s on 16 vCPUs (AMD EPYC).", "rev-vdW-DF2 single point of the bulk crystal in our DFT code, with a search for lower electronic states (1 atoms): 5 s on 16 vCPUs (AMD EPYC).", "RPBE single point of the bulk crystal in our DFT code, with a search for lower electronic states (1 atoms): 5 s on 16 vCPUs (AMD EPYC)."]}